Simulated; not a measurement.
{"formula": "AgAuF5", "space_group": "P-1", "property": "band gap", "method": {"name": "HSE06, without phonons or spin–orbit coupling", "program": "dft", "known_error": "We have no test on such magnets, and in our tests on 44 magnetic insulators of 3d metals HSE06 missed the measured gap by 0.7 eV on average."}, "notes": ["Whether the gap is direct is judged in the zone of the magnetic cell, which is twice as large as the crystal's primitive cell and folds its bands.", "HSE06 with spin–orbit coupling isn't set up here for magnets.", "Spin–orbit coupling, which is left out, may change this gap.", "The remaining notes are on the crystal's structure and ground state.", "r²SCAN can choose the wrong magnetic order, or give one to a crystal that really has none."], "values": {"band_gap_eV": 2.48, "gap_type": "indirect", "least_direct_gap_eV": 2.51, "band_gap_with_spin_orbit_eV": null, "sizes_of_the_largest_moments_within_atomic_spheres_μB": {"Ag": 0.56}}, "structure": {"cell": {"a": 4.031, "b": 4.741, "c": 5.992, "alpha": 92.99, "beta": 100.6, "gamma": 106.64}, "sites": [["Ag", "1a", 0, 0, 0], ["Au", "1g", 0, 0.5, 0.5], ["F", "1d", 0.5, 0, 0], ["F", "2i", 0.1264, 0.4066, 0.8082], ["F", "2i", 0.214, 0.2234, 0.3798]], "relaxed_in": "r²SCAN", "starting_structure": "a calculated one, made by putting other elements into a structure from the Materials Project or the Crystallography Open Database and relaxing it with the learned potential PET-OMat"}, "ground_state": {"method": "r²SCAN", "program": "dft", "energy_above_hull_meV_per_atom": 0, "band_gap_eV": 0.7, "magnetic_order": "antiferromagnetic"}, "run_times": {"this_property": ["HSE06 single point with band energies (14 atoms, 36 k-points, bands at 10 k-points, spin-polarised): 54 s on 16 vCPUs (AMD EPYC)."]}}